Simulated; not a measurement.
{"formula": "Y3MnB7", "space_group": "Cmcm", "property": "surface energy and work function", "of": {"face": "(1 0 0)", "termination": "Y3MnB7, with Y3MnB7 at 1.71 Å beneath it as cut"}, "method": {"name": "r²SCAN on a slab", "program": "dft", "known_error": "In our r²SCAN tests on four faces of Fe and Ni, work functions were 0.25 to 1.0 eV too low, and Fe's mean surface energy matched measurement; other magnets' are untested."}, "notes": ["The slab was started in the crystal's magnetic order, and no other was tried at the face.", "The surface stress is rough: in our test on one face of a metal, it went from 0.8 to 1.9 N/m with the mesh and the thickness.", "The moments are sizes, for each element's outermost atoms, however deep those lie. Each is within a sphere whose radius is about 0.4 of its atom's shortest bond, so a change in that bond at the face changes the value by that alone.", "The cut breaks 37.9 Y–B (2.62 to 2.72 Å), 13.5 Mn–B (2.27 to 2.28 Å), 13.5 Y–Y (3.42 to 3.43 Å) and 2.7 B–B (1.95 Å) bonds per nm², for the two new faces together.", "The slab is bare and stoichiometric. A learned potential (PET-OMat) chose its cut and starting positions, from which r²SCAN relaxed it. A reconstruction may have been missed, and no other thickness was tried.", "The remaining notes are on the crystal's structure and ground state.", "r²SCAN can give a metal moments that are too large, or that the real one lacks, and can choose the wrong order."], "caution": "Some of these results are doubtful; see the notes after them.", "values": {"surface_energy_J_per_m2": 2.26, "work_function_eV": 3.64, "tensile_surface_stress_averaged_over_directions_N_per_m": 2.3, "outer_atoms_move_out_from_slab_middle_A": {"Y": 0.2, "Mn": -0.04, "B": {"least": -0.25, "greatest": 0.33}}, "moment_within_spheres_of_topmost_atoms_μB": {"Mn": 3.0}, "their_moment_within_spheres_in_the_crystal_μB": {"Mn": 1.68}}, "structure": {"cell": {"a": 3.418, "b": 15.795, "c": 9.349}, "sites": [["Y", "4c", 0, 0.2432, 0.25], ["Y", "8f", 0, 0.1054, 0.5604], ["Mn", "4c", 0, 0.0542, 0.25], ["B", "4c", 0, 0.4598, 0.25], ["B", "8f", 0, 0.2725, 0.5336], ["B", "8f", 0, 0.3694, 0.6522], ["B", "8f", 0, 0.4785, 0.5978]], "relaxed_in": "r²SCAN", "starting_structure": "a calculated one from the Materials Project", "slab": {"atoms": 132, "thickness_A": 10.3, "surface_cell": {"a": 9.35, "b": 15.79, "gamma": 90.0}}}, "ground_state": {"method": "r²SCAN", "program": "dft", "energy_above_hull_meV_per_atom": 0, "magnetic_order": "antiferromagnetic"}, "notes_on_the_results": {"notes": ["Relaxing forms new B–B bonds of 1.85 Å in place of severed ones.", "It moves B atoms by up to 1.2 Å, so the values are of a face that has rearranged, and may no longer end as it was cut."]}, "run_times": {"this_property": ["The learned potential PET-OMat, first guess at the structure, which DFT may not use (44 atoms): 14 s on 4 vCPUs (AMD EPYC).", "The learned potential PET-OMat, screening and relaxations of candidate slabs, 5 runs: from 8 s (at most 96 atoms) to 6.9 min (at most 200 atoms, 8 faces) on 16 vCPUs (AMD EPYC), summing to 14 min.", "r²SCAN relaxation in a fixed cell, 3 runs (spin-polarised, cell with vacuum): from 2.1 min (44 atoms, 44 k-points, 7 steps) to 7.8 min (88 atoms, 33 k-points, 6 steps) on 16 vCPUs (AMD EPYC), summing to 17 min.", "r²SCAN single point, 6 runs (spin-polarised): from 1.8 min (44 atoms, 448 k-points) to 11 min (88 atoms, 64 k-points, cell with vacuum) on 16 vCPUs (AMD EPYC), summing to 30 min.", "Together these used 16 vCPU-hours.", "These runs were for 3 cuts of its faces together."]}}